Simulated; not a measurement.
{"formula": "Ba2OSe", "space_group": "P4/nmm", "property": "band gap", "method": {"name": "HSE06, without phonons or spin–orbit coupling, but for the values that name the coupling", "program": "dft", "known_error": "In our tests on 150 semiconductors to which it gave 1 to 4 eV, HSE06 missed the measured gap by 0.3 eV on average, and was up to about 1 eV too narrow in ionic ones."}, "notes": ["In our tests on 16 gaps under 4 eV, HSE06 with the coupling was 0.2 eV narrower than measured on average, and it can be 1 eV narrower in an ionic crystal."], "values": {"band_gap_eV": 3.03, "gap_type": "direct", "valence_top_at": "Γ", "conduction_bottom_at": "Γ", "least_direct_gap_eV": 3.03, "band_gap_with_spin_orbit_eV": 2.97}, "structure": {"origin_choice": 2, "cell": {"a": 4.903, "c": 9.677}, "sites": [["Ba", "2a", 0.75, 0.25, 0], ["Ba", "2c", 0.25, 0.25, 0.3445], ["O", "2c", 0.25, 0.25, 0.0948], ["Se", "2c", 0.25, 0.25, 0.6996]], "relaxed_in": "r²SCAN+rVV10", "starting_structure": "a calculated one from the Alexandria database"}, "ground_state": {"method": "r²SCAN+rVV10", "program": "dft", "energy_above_hull_meV_per_atom": 29, "band_gap_eV": 2.4, "magnetic_order": "none"}, "notes_on_the_results": {"notes": ["The gap with spin–orbit coupling is HSE06's, less the 0.06 eV that the coupling takes from the gap in r²SCAN on this structure."]}, "run_times": {"this_property": ["HSE06 single point with band energies (8 atoms, 75 k-points, bands at 4 k-points): 21 s on 16 vCPUs (AMD EPYC).", "r²SCAN single point, 2 runs (8 atoms): 8 s (75 k-points) and 12 s (192 k-points) on 4 vCPUs (AMD EPYC).", "r²SCAN single point with band energies, 2 runs (8 atoms, 75 k-points): 10 s (bands at 10 k-points) and 14 s (bands at 46 k-points) on 4 vCPUs (AMD EPYC).", "r²SCAN+SOC single point with band energies (8 atoms, 75 k-points, with a search for the band edges over many further k-points): 12 s on 16 vCPUs (AMD EPYC).", "Together these used 12 vCPU-minutes.", "Of these, the runs added for a study of the band edges with spin–orbit coupling (methods run: r²SCAN, r²SCAN+SOC) used 6.1 vCPU-minutes.", "A calculation may also rest on runs that weren't added for it."]}}